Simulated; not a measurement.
{"formula": "Cs2NiO2", "space_group": "I4/mmm", "property": "phonon spectrum", "method": {"name": "harmonic phonons by finite displacements in r²SCAN+U+rVV10", "program": "The DFT code for the forces and phonopy 4.13 for the interpolation, with our own scripts for the force constants and sums", "known_error": "In our tests of r²SCAN on magnetic insulators, mostly with a U, the highest optical frequency at Γ, without any longitudinal shift, was typically 1% from the measured one and at worst 35% (17 crystals), and the entropy, which lacks the spins' part, up to 22% too low (4)."}, "notes": ["The force constants are from frozen waves at 6 distinct wavevectors, on a superlattice that is at least 8 Å across.", "Its magnetic state has less symmetry than its space group, as has any distortion that comes with it, which can split modes, and where it makes two kinds of one named point, the softer is listed.", "The LO–TO splitting is from Born charges and ε∞ found by perturbation theory with PBEsol+U, on the crystal as relaxed in PBEsol+U, with a U of 6.2 eV on Ni, so the longitudinal modes and the highest frequency are less sure than the rest.", "The optical frequencies at Γ are without the shift of the longitudinal modes.", "On a superlattice under 10 Å across the displacements may be off by 5% or more, since it has few of the long waves on which they rest.", "The sums over the modes are given whether or not the crystal survives to each temperature, and leave out anharmonicity, thermal expansion and the spins' part.", "An instability between the calculated wavevectors could be missed, as could a weak one to a uniform strain.", "The Debye temperature is that of a Debye spectrum with the same mean frequency, and can lie far from the usual one, which rests on the sound waves.", "The dispersion's lines are in the reciprocal axes of the conventional cell, and run from Γ up to the wave that doubles the primitive cell. A point with * is interpolated, which is least sure for the lowest branches, and can make a real mode imaginary. At ζ = 0 the longitudinal modes have their shift for that direction. On a superlattice under 10 Å across, a low mode with * can be off by half or more, as one was in our test of HfVGe. The moments make some equivalent directions unlike. Each line is only one of those, and its indices don't say which.", "Wavevectors q are in the reciprocal axes of the conventional cell.", "The remaining notes are on the crystal's structure and ground state.", "In our tests on oxides, the gap in r²SCAN with a U missed measured ones by 0.5 eV on average, and was about as often too wide as too narrow.", "r²SCAN+U+rVV10 can choose the wrong magnetic order, or give one to a crystal that really has none."], "structure": {"cell": {"a": 4.336, "c": 13.553}, "sites": [["Cs", "4e", 0, 0, 0.3477], ["Ni", "2a", 0, 0, 0], ["O", "4e", 0, 0, 0.1248]], "relaxed_in": "r²SCAN+U+rVV10 (U = 2.4 eV on Ni)", "starting_structure": "a calculated one from the Materials Project"}, "values": {"has_imaginary_modes": false, "highest_frequency_cm-1": 886, "optical_frequencies_at_gamma_cm-1": [47, 47, 79, 104, 104, 106, 125, 126, 219, 219, 729, 837], "highest_longitudinal_frequency_at_gamma_cm-1": 886, "frequencies_at_zone_boundary_cm-1": {"q = (0, 0, 1)": [29, 29, 32, 32, 71, 78, 106, 106, 106, 125, 125, 220, 220, 740, 880], "q = (1/2, 1/2, 0)": [35, 49, 53, 56, 69, 74, 99, 107, 109, 133, 134, 220, 222, 716, 834], "q = (1/2, 0, 1/2)": [49, 54, 56, 57, 64, 87, 100, 109, 119, 140, 196, 226, 254, 722, 832]}, "dispersion_cm-1": {"(ζ, 0, 0)": {"ζ = 0": [0, 0, 0, 47, 47, 79, 104, 106, 125, 126, 136, 219, 263, 729, 837], "ζ = 1/4*": [23, 37, 53, 54, 62, 72, 103, 105, 132, 132, 162, 222, 262, 726, 832], "ζ = 1/2*": [48, 56, 57, 60, 62, 85, 100, 107, 120, 139, 196, 226, 254, 723, 831], "ζ = 3/4*": [44, 48, 50, 53, 65, 81, 102, 103, 113, 132, 172, 223, 235, 728, 856], "ζ = 1": [29, 29, 32, 32, 71, 78, 106, 106, 106, 125, 125, 220, 220, 740, 880]}, "(ζ, ζ, 0)": {"ζ = 0": [0, 0, 0, 47, 47, 79, 104, 106, 125, 126, 136, 219, 263, 729, 837], "ζ = 1/8*": [15, 19, 43, 55, 55, 76, 103, 107, 132, 136, 138, 222, 260, 727, 834], "ζ = 1/4*": [30, 31, 57, 65, 68, 74, 104, 111, 119, 148, 151, 225, 248, 723, 831], "ζ = 3/8*": [35, 43, 55, 61, 72, 80, 102, 107, 109, 142, 143, 223, 231, 718, 832], "ζ = 1/2": [35, 49, 53, 56, 69, 74, 99, 107, 109, 133, 134, 220, 222, 716, 834]}, "(0, 0, ζ)": {"ζ = 0": [0, 0, 0, 47, 47, 79, 104, 104, 125, 126, 144, 219, 219, 729, 886], "ζ = 1/4*": [8, 8, 22, 46, 46, 79, 104, 104, 125, 125, 140, 219, 219, 731, 885], "ζ = 1/2*": [16, 16, 42, 42, 44, 77, 105, 105, 125, 125, 130, 219, 219, 734, 883], "ζ = 3/4*": [23, 23, 37, 37, 64, 75, 105, 105, 116, 125, 125, 219, 220, 738, 881], "ζ = 1": [29, 29, 32, 32, 71, 78, 106, 106, 106, 125, 125, 220, 220, 740, 880]}}, "density_of_states": {"bin_width_cm-1": 50, "percent_of_modes": [12, 28, 28, 5, 12, 2, 0, 0, 0, 0, 0, 0, 0, 0, 7, 0, 6, 1]}, "mean_frequency_cm-1": 199, "mean_frequency_by_element_cm-1": {"Cs": 64, "Ni": 202, "O": 334}, "debye_temperature_of_the_mean_frequency_K": 383, "widest_gap_cm-1": 453, "branch_groups": [{"branches": 6, "range_cm-1": [0, 88], "kinetic_energy_percent": {"Cs": 87}}, {"branches": 5, "range_cm-1": [99, 196], "kinetic_energy_percent": {"O": 50, "Ni": 35, "Cs": 15}}, {"branches": 2, "range_cm-1": [219, 263], "kinetic_energy_percent": {"O": 79, "Ni": 21}}, {"branches": 1, "range_cm-1": [716, 740], "kinetic_energy_percent": {"O": 100}}, {"branches": 1, "range_cm-1": [829, 886], "kinetic_energy_percent": {"O": 65, "Ni": 35}}], "zero_point_energy_meV_per_atom": 37.1, "vibrational_free_energy_meV_per_atom": {"50 K": 36, "100 K": 29, "200 K": 3, "298 K": -33, "600 K": -186, "1000 K": -445}, "vibrational_entropy_J_per_K_mol_atoms": {"50 K": 7.9, "100 K": 17.9, "200 K": 31.2, "298 K": 39.7, "600 K": 55.9, "1000 K": 68.3}, "isochoric_heat_capacity_J_per_K_mol_atoms": {"50 K": 11.4, "100 K": 17.2, "200 K": 20.6, "298 K": 22.1, "600 K": 24.0, "1000 K": 24.6}, "isochoric_specific_heat_at_298_K_J_per_g_K": 0.31, "mean_on_site_force_constant_N_per_m": {"Cs": 36, "Ni": 335, "O": 176}, "rms_displacement_along_one_axis_at_298_K_Å": {"Cs": 0.145, "Ni": 0.136, "O": 0.162}, "rms_displacement_along_one_axis_at_0_K_Å": {"Cs": 0.048, "Ni": 0.053, "O": 0.077}, "rms_displacement_by_axis_at_298_K_Å": {"Cs": {"c": 0.148, "perpendicular to c": 0.144}, "Ni": {"c": 0.14, "perpendicular to c": 0.134}, "O": {"c": 0.143, "perpendicular to c": 0.17}}}, "ground_state": {"method": "r²SCAN+U+rVV10", "program": "dft", "energy_above_hull_meV_per_atom": 0, "magnetic_order": "antiferromagnetic"}, "notes_on_the_results": {"notes": ["The zone's boundary is listed only where a wave doubles the cell. The softest mode there has 88% of its kinetic energy on Cs and 12% on O, and moves the atoms mostly perpendicular to c.", "The forces are those of its calculated antiferromagnetic order at 0 K."]}, "run_times": {"this_property": ["r²SCAN+U+rVV10 single point (10 atoms, 60 k-points, spin-polarised): 22 s on 4 vCPUs (AMD EPYC).", "r²SCAN+U+rVV10 single point, 48 runs (spin-polarised): from 8 s (10 atoms, 60 k-points) to 37 s (20 atoms, 30 k-points) on 16 vCPUs (AMD EPYC), summing to 16 min.", "PBEsol+U single point, 2 runs (10 atoms, spin-polarised): 10 s (36 k-points) and 20 s (144 k-points) on 4 vCPUs (AMD EPYC).", "PBEsol+U relaxation (10 atoms, 36 k-points, spin-polarised, 5 steps): 16 s on 4 vCPUs (AMD EPYC).", "PBEsol+U single point with band energies, 2 runs (10 atoms, 144 k-points, spin-polarised): 12 s (bands at 54 k-points) and 16 s (bands at 99 k-points) on 16 vCPUs (AMD EPYC).", "PBEsol+U DFPT permittivity and Born charges with their ground state (10 atoms, 80 k-points, 80-point k-mesh for the field's response in a reduced basis, 384-point k-mesh for the sum of the electric susceptibility, spin-polarised): 3.0 min on 16 vCPUs (AMD EPYC).", "phonopy, phonon spectrum and thermal properties from given force constants (5 atoms): 2 s on 4 vCPUs (Intel Xeon).", "phonopy, phonon density of states from given force constants (5 atoms): 2 s on 4 vCPUs (Intel Xeon).", "phonopy, phonon dispersion from given force constants (5 atoms): 1 s on 4 vCPUs (Intel Xeon).", "Together these used 5.4 vCPU-hours."]}}